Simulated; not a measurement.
{"formula": "C23H24Cl2CoN5O2P", "space_group": "P1", "property": "effective masses", "method": {"name": "r²SCAN+rVV10 without spin–orbit coupling or phonons, as the bare bands' conductivity masses, averaged over each edge's carriers at 300 K", "program": "The DFT code and BoltzTraP2 26.3.1"}, "notes": ["A carrier's mass is the harmonic mean over directions.", "The distance to the next band is the least at one k-point, among the states within 0.1 eV of the edge.", "A density-of-states mass is that of one band with both spins which would hold as many carriers.", "The moments are held in their order, which a real crystal may have lost at 300 K. Another order, even of nearly the same energy, can halve or double a heavy mass.", "Values are capped at 50 mₑ. A heavier mass is only rough, and the interpolation's noise can make it far too light.", "Coordinates of k are in the reciprocal axes of the conventional cell.", "The remaining notes are on the crystal's structure and ground state.", "Without a U, the gap in r²SCAN+rVV10 of a compound with moments on an open d shell can be several times too narrow.", "r²SCAN+rVV10 can choose the wrong magnetic order, or give one to a crystal that really has none."], "caution": "Some of these results are doubtful; see the notes after them.", "structure": {"cell": {"a": 7.634, "b": 8.444, "c": 10.607, "alpha": 103.53, "beta": 110.77, "gamma": 102.3}, "sites": [["N", "1a", 0, 0, 0], ["N", "1a", 0.0084, 0.5778, 0.6308], ["N", "1a", 0.3229, 0.5823, 0.7736], ["N", "1a", 0.6337, 0.4152, 0.5289], ["N", "1a", 0.6891, 0.5704, 0.513], ["H", "1a", 0.0113, 0.0767, 0.8268], ["H", "1a", -0.0384, 0.6582, 0.2094], ["H", "1a", 0.0723, 0.1351, 0.2137], ["H", "1a", 0.1043, 0.2664, 0.1092], ["H", "1a", 0.217, 1.019, 0.9236], ["H", "1a", 0.2252, 0.9969, 0.5746], ["H", "1a", 0.2744, 0.1561, 0.166], ["H", "1a", 0.2458, 0.9269, 0.3626], ["H", "1a", 0.2144, 0.4929, 0.3968], ["H", "1a", 0.358, 0.2488, 0.4852], ["H", "1a", 0.4485, 0.8629, 0.7136], ["H", "1a", 0.4741, 0.6421, 0.813], ["H", "1a", 0.4668, 0.2931, 0.7652], ["H", "1a", 0.4459, 0.5061, 0.1687], ["H", "1a", 0.5077, 0.8322, 0.0687], ["H", "1a", 0.517, 1.014, 0.2922], ["H", "1a", 0.5481, 0.7472, 0.4459], ["H", "1a", 0.694, 0.1488, 0.8758], ["H", "1a", 0.6739, 0.3567, 0.2786], ["H", "1a", 0.7922, 0.178, 0.1353], ["H", "1a", 0.8191, 0.9068, 0.0861], ["H", "1a", 0.8602, 0.8641, 0.477], ["H", "1a", 0.9836, 0.8567, 0.8071], ["H", "1a", 0.956, 0.4729, 0.9876], ["Co", "1a", 0.8424, 0.3052, 0.5982], ["C", "1a", 0.0563, 0.9878, 0.8818], ["C", "1a", 0.0772, 0.5919, 0.0542], ["C", "1a", 0.0813, 0.6962, 0.1787], ["C", "1a", 0.1189, 0.1473, 0.1294], ["C", "1a", 0.1637, 0.8783, 0.5895], ["C", "1a", 0.2049, 0.6556, 0.6887], ["C", "1a", 0.2313, 0.6404, 0.015], ["C", "1a", 0.2393, 0.8472, 0.2638], ["C", "1a", 0.2892, 0.8055, 0.6679], ["C", "1a", 0.3878, 0.7946, 0.0993], ["C", "1a", 0.3661, 0.4949, 0.4371], ["C", "1a", 0.3924, 0.8974, 0.2241], ["C", "1a", 0.4406, 0.4091, 0.9597], ["C", "1a", 0.4378, 0.3689, 0.4827], ["C", "1a", 0.5113, 0.3081, 0.8776], ["C", "1a", 0.5006, 0.4284, 0.1048], ["C", "1a", 0.5306, 0.6224, 0.4585], ["C", "1a", 0.6391, 0.2255, 0.9405], ["C", "1a", 0.6275, 0.3448, 0.1667], ["C", "1a", 0.6949, 0.2427, 0.0843], ["C", "1a", 0.8397, 0.8836, -0.0136], ["C", "1a", 0.8918, 0.6544, 0.559], ["C", "1a", 0.9591, 0.8038, 0.5332], ["P", "1a", 0.2465, 0.487, 0.8745], ["O", "1a", 0.0509, 0.3443, 0.7897], ["O", "1a", 0.7249, 0.761, 0.876], ["Cl", "1a", 0.6333, 0.0664, 0.5994], ["Cl", "1a", 0.943, 0.1959, 0.4257]], "relaxed_in": "r²SCAN+rVV10", "starting_structure": "a measured one from the Crystallography Open Database"}, "values": {"electron_mass_mₑ": 22, "electron_masses_by_direction_mₑ": {"at 8° from a": 10, "at 18° from the normal to the ac plane": 28, "at 4° from the normal to the ab plane": "over 50"}, "electron_density_of_states_mass_mₑ": 6.8, "effective_density_of_conduction_states_at_300_K_per_cm3": 4.4e+20, "conduction_bottom_at": "zone-boundary point k = (0, 0, 0.5)", "distance_to_the_next_conduction_band_of_its_spin_eV": 0.22, "distance_to_the_conduction_bottom_of_the_other_spin_eV": 0.35, "hole_mass_mₑ": "over 50", "hole_masses_by_direction_mₑ": {"along b": 29, "at 22° from [101]": "over 50", "at 15° from [10−1]": "over 50"}, "hole_density_of_states_mass_mₑ": 11, "effective_density_of_valence_states_at_300_K_per_cm3": 9.2e+20, "valence_top_at": "zone-boundary point k = (0, 0, 0.5)", "distance_to_the_next_valence_band_of_its_spin_eV": 0.07, "distance_to_the_valence_top_of_the_other_spin_eV": 0.49}, "ground_state": {"method": "r²SCAN+rVV10", "program": "dft", "energy_above_hull_meV_per_atom": 217, "magnetic_order": "ferromagnetic", "kind_of_order_is_decided_in_this_method": false}, "notes_on_the_results": {"notes": ["Electrons, whose edge lies at the zone-boundary point k = (0, 0, 0.5): 10.0 mₑ at 8° from a, 28.5 at 18° from the normal to the ac plane and 250 at 4° from the normal to the ab plane, with a harmonic mean of 21.6. Their density-of-states mass, that of one band with both spins which would hold as many carriers as all their valleys do, is 6.78 mₑ. At the edge's own wavevector, the next band of its spin lies 0.29 eV higher. Among the states within 0.1 eV of the edge, that vertical distance falls to about 0.22 eV. The other spin's edge lies about 0.35 eV higher.", "Holes, whose edge lies at the zone-boundary point k = (0, 0, 0.5): 28.9 mₑ along b, 500 at 22° from [101] and 1600 at 15° from [10−1], with a harmonic mean of 81. Their density-of-states mass, that of one band with both spins which would hold as many carriers as all their valleys do, is 11.0 mₑ. At the edge's own wavevector, the next band of its spin lies 0.11 eV lower. Among the states within 0.1 eV of the edge, that vertical distance falls to about 0.07 eV. The other spin's edge lies about 0.49 eV lower.", "The gap of these bands, 1.95 eV, is well under HSE06's, 3.86, but HSE06 can overstate the gaps of such compounds, so either may be the nearer.", "The remaining notes are on the crystal's structure and ground state.", "Its volume ends 5% smaller than in the measured structure from which it began. The calculation leaves out thermal and zero-point expansion.", "The magnetic order is undecided, since the lowest states are too close to rank with confidence. The spins lie 7.6 Å or more apart and hardly couple, so they would be paramagnetic at all but the lowest temperatures."], "on_the_method": {"known_error": "We have no test on magnets or on crystals of molecules or on bands as narrow as its electrons' and holes', whose masses depend strongly on the functional, and whose real carriers often hop as small polarons."}}, "run_times": {"this_property": ["r²SCAN+rVV10 single point with band energies, 4 runs (58 atoms, 80 k-points, spin-polarised): from 2.2 min (bands at 79 k-points) to 7.4 min (bands at 320 k-points) on 16 vCPUs, summing to 16 min.", "BoltzTraP2, band interpolation and Boltzmann transport (58 atoms, 6 bands, 102 irreducible k-points): 4 s on 4 vCPUs (AMD EPYC).", "Together these used 4.3 vCPU-hours."]}}